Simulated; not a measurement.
{"formula": "LaCoSi3", "space_group": "I4mm", "property": "shifts of the vibrations at Γ with pressure", "method": {"name": "harmonic modes at Γ, from force constants by perturbation theory in r²SCAN, in cells with 2% less and more volume, with the shape and atoms relaxed", "program": "The DFT code, with our own scripts for the modes and their slopes", "known_error": "In our only test on a metal, Sb, the slope was nearly twice the measured one, while in 14 insulators without moments, half of 62 measured slopes, all under 10 cm⁻¹ per GPa, were met within 0.4."}, "notes": ["A Grüneisen parameter is −d ln ν/d ln V, and a slope is that times the frequency over the bulk modulus, both at zero pressure and 0 K.", "In our tests, two codes' Grüneisen parameters differed by up to 0.15 for lines above 170 cm⁻¹, and mostly by up to 0.4 for those from 90 to 150, and none under 90 was compared. For a line near 90 cm⁻¹ that pressure softens fast, they were −5.9 and −4.4.", "In our tests on 20 non-magnetic metals in r²SCAN, 1.5 times the k-points along each axis changed the highest line's Grüneisen parameter by 3% or less in 18, and by 10 and 14% in the other two.", "The k-points can move a metal's low modes far: in our tests a denser mesh raised one by half in one metal, and made a large imaginary one real in another."], "caution": "Some of these results are doubtful; see the notes after them.", "values": {"highest_mode_slope_cm-1_per_GPa": 4.7, "highest_mode_gruneisen_parameter": 1.61, "least_gruneisen_parameter_of_modes_from_50_cm-1": 1.42, "modes": [{"frequency_cm-1": 146, "symmetry": "E", "allowed_in": "Raman and infrared", "gruneisen_parameter": 1.5, "slope_cm-1_per_GPa": 1.8, "kinetic_energy_and_motion": "La 42%, Co 37%, Si 22%"}, {"frequency_cm-1": 157, "symmetry": "A1", "allowed_in": "Raman and infrared", "gruneisen_parameter": 1.5, "slope_cm-1_per_GPa": 2.0, "kinetic_energy_and_motion": "La 47%, Co 32%, Si 22%"}, {"frequency_cm-1": 186, "symmetry": "E", "allowed_in": "Raman and infrared", "gruneisen_parameter": 1.9, "slope_cm-1_per_GPa": 3.0, "kinetic_energy_and_motion": "Si 85%"}, {"frequency_cm-1": 283, "symmetry": "E", "allowed_in": "Raman and infrared", "gruneisen_parameter": 1.53, "slope_cm-1_per_GPa": 3.6, "kinetic_energy_and_motion": "Si 92%"}, {"frequency_cm-1": 291, "symmetry": "B1", "allowed_in": "Raman", "gruneisen_parameter": 1.42, "slope_cm-1_per_GPa": 3.4, "kinetic_energy_and_motion": "Si 100%"}, {"frequency_cm-1": 324, "symmetry": "A1", "allowed_in": "Raman and infrared", "gruneisen_parameter": 1.59, "slope_cm-1_per_GPa": 4.3, "kinetic_energy_and_motion": "Si 52%, Co 47%; stretches Co–Si"}, {"frequency_cm-1": 350, "symmetry": "E", "allowed_in": "Raman and infrared", "gruneisen_parameter": 1.72, "slope_cm-1_per_GPa": 5.0, "kinetic_energy_and_motion": "Si 71%, Co 29%; stretches Co–Si"}, {"frequency_cm-1": 351, "symmetry": "A1", "allowed_in": "Raman and infrared", "gruneisen_parameter": 1.61, "slope_cm-1_per_GPa": 4.7, "kinetic_energy_and_motion": "Si 96%"}], "bulk_modulus_GPa": 120, "percent_change_of_axes_for_1_percent_of_volume": {"a": 0.35, "c": 0.29}}, "structure": {"cell": {"a": 4.167, "c": 9.64}, "sites": [["La", "2a", 0, 0, 0], ["Co", "2a", 0, 0, 0.3429], ["Si", "2a", 0, 0, 0.5796], ["Si", "4b", 0, 0.5, 0.2435]], "relaxed_in": "r²SCAN", "starting_structure": "a calculated one from the Materials Project"}, "ground_state": {"method": "r²SCAN", "program": "dft", "energy_above_hull_meV_per_atom": 0, "magnetic_order": "none"}, "notes_on_the_results": {"notes": ["If it's really a metal, free electrons largely hide the infrared lines.", "A separate calculation of its harmonic spectrum, by frozen waves, found no imaginary mode at its own wavevectors."]}, "run_times": {"this_property": ["r²SCAN relaxation in a fixed cell, 5 runs (5 atoms, 1,125 k-points): from 14 s (1 step) to 32 s (4 steps) on 4 vCPUs (AMD EPYC), summing to 1.9 min.", "r²SCAN DFPT Γ-point phonons with their ground state, 3 runs (5 atoms, 1,125 k-points): 3.2 to 3.5 min each on 16 vCPUs (AMD EPYC), summing to 10 min.", "Together these used 2.9 vCPU-hours."]}}